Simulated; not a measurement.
{"formula": "SrPt2As2", "space_group": "P4/nmm", "property": "electric field gradients and quadrupole couplings", "method": {"name": "r²SCAN", "program": "dft", "known_error": "In our tests on 74 crystals, 83 quadrupole couplings of various elements lay typically 10% from the measured ones, and within 25% four times in five, though small ones can be far off."}, "notes": ["The gradients are for atoms at rest. Vzz is the tensor's principal value of largest size. A coupling is the size of eQVzz/h, for the isotope's tabulated quadrupole moment Q (Stone, IAEA, INDC(NDS)-0833, 2021). A site's number counts its element's sites in the structure's order.", "Spin–orbit coupling is left out, which can move the gradients at and beside Pt. In our tests it moved some heavy elements' by next to nothing, and Bi's in Bi₂Se₃ by over half.", "The remaining notes are on the crystal's structure and ground state.", "A real form can lie above another if it is made at high pressure or temperature. DFT can also misrank two forms, as r²SCAN puts rutile above anatase, and hcp Co above bcc."], "caution": "Some of these results are doubtful; see the notes after them.", "structure": {"origin_choice": 2, "cell": {"a": 4.509, "c": 9.853}, "sites": [["Sr", "2c", 0.25, 0.25, 0.2517], ["Pt", "2a", 0.75, 0.25, 0], ["Pt", "2c", 0.25, 0.25, 0.6174], ["As", "2b", 0.75, 0.25, 0.5], ["As", "2c", 0.25, 0.25, 0.8723]], "relaxed_in": "r²SCAN", "starting_structure": "a calculated one from the Materials Project"}, "values": {"sites": {"Sr": {"Vzz_1e21_V_per_m2": -0.59, "asymmetry": 0.0, "isotope": "87Sr", "quadrupole_coupling_size_MHz": 4.37, "highest_NQR_line_MHz": 0.728}, "Pt1": {"Vzz_1e21_V_per_m2": null}, "Pt2": {"Vzz_1e21_V_per_m2": null}, "As1": {"Vzz_1e21_V_per_m2": -8.58, "asymmetry": 0.0, "Vzz_axis": "along c", "isotope": "75As", "quadrupole_coupling_size_MHz": 64.5, "highest_NQR_line_MHz": 32.2}, "As2": {"Vzz_1e21_V_per_m2": 1.04, "asymmetry": 0.0, "Vzz_axis": "along c (towards a neighbouring Pt)", "isotope": "75As", "quadrupole_coupling_size_MHz": 7.85, "highest_NQR_line_MHz": 3.92}}}, "ground_state": {"method": "r²SCAN", "program": "dft", "energy_above_hull_meV_per_atom": 81, "magnetic_order": "none"}, "notes_on_the_results": {"notes": ["In 10²¹ V/m², Vzz comes out as +0.54 (asymmetry 0.00) at Pt1 and −0.25 (asymmetry 0.00) at Pt2. That isn't given as a value, since it's what is left of large parts that cancel, on which our codes have disagreed.", "By Löwdin's projections, As1's p orbital along the axis of Vzz holds 1.27 electrons, and the two across it 1.11 each on average; As2's p orbital along the axis of Vzz holds 1.17 electrons, and the two across it 1.20 each on average. These counts move charge from anions to cations, so they compare only between sites with like neighbours, and to about 0.03 electron. In our tests an imbalance of under 0.2 electron followed the gradient poorly.", "At Sr, a coarser mesh of k-points may change the gradient by up to a quarter, or by 0.04 × 10²¹ V/m² where it is small.", "The remaining notes are on the crystal's structure and ground state.", "Another structure of this formula, one from the Materials Project in space group P2_1/c, lies 15 meV per atom below the crystal."]}, "run_times": {"this_property": ["r²SCAN single point with electric field gradients, 2 runs (10 atoms): 9 s (968 k-points) and 15 s (1,960 k-points) on 16 vCPUs (AMD EPYC).", "r²SCAN single point (10 atoms, 432 k-points): 32 s on 4 vCPUs (AMD EPYC).", "Together these used 8.5 vCPU-minutes."]}}